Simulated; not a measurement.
{"formula": "K2CdHfS4", "space_group": "P2/m", "property": "effective masses", "method": {"name": "r²SCAN without spin–orbit coupling or phonons, as the bare bands' conductivity masses, averaged over each edge's carriers at 300 K", "program": "The DFT code and BoltzTraP2 26.3.1", "known_error": "In our tests against HSE06 with spin–orbit coupling, r²SCAN's mean masses were 8% off for the electrons of 12 semiconductors and 13% off for the holes of nine, which were mostly too light."}, "notes": ["A carrier's mass is the harmonic mean over directions.", "The distance to the next band is the least at one k-point, among the states within 0.1 eV of the edge.", "Coordinates of k are in the reciprocal axes of the conventional cell.", "The remaining notes are on the crystal's structure and ground state.", "The gap in r²SCAN is typically 20 to 30% too narrow, by our tests."], "values": {"electron_mass_mₑ": 0.63, "electron_masses_by_direction_mₑ": {"along b": 0.26, "along [101]": 1.1, "at 7° from [10−1]": 36}, "electron_density_of_states_mass_mₑ": 1.6, "effective_density_of_conduction_states_at_300_K_per_cm3": 5e+19, "conduction_bottom_at": "Γ", "distance_to_the_next_conduction_band_eV": 0.95, "hole_mass_mₑ": 0.71, "hole_masses_by_direction_mₑ": {"along b": 0.32, "at 4° from a": 1.1, "at 4° from the normal to the ab plane": 5.6}, "hole_density_of_states_mass_mₑ": 1.1, "effective_density_of_valence_states_at_300_K_per_cm3": 3e+19, "valence_top_at": "zone-boundary point k = (0.5, 0, 0)", "distance_to_the_next_valence_band_eV": 0.76}, "structure": {"cell": {"a": 6.882, "b": 3.843, "c": 7.6, "beta": 108.13}, "sites": [["K", "1a", 0, 0, 0], ["K", "1e", 0.5, 0.5, 0], ["Cd", "1f", 0, 0.5, 0.5], ["Hf", "1g", 0.5, 0, 0.5], ["S", "2m", 0.2484, 0, 0.6895], ["S", "2n", 0.2901, 0.5, 0.2996]], "relaxed_in": "r²SCAN", "starting_structure": "a calculated one from the Alexandria database"}, "ground_state": {"method": "r²SCAN", "program": "dft", "energy_above_hull_meV_per_atom": 21, "magnetic_order": "none"}, "run_times": {"this_property": ["r²SCAN single point with band energies (8 atoms, 50 k-points, bands at 80 k-points): 26 s on 4 vCPUs (Intel Xeon).", "r²SCAN single point with band energies, 4 runs (8 atoms, 50 k-points): from 10 s (bands at 255 k-points) to 16 s (bands at 320 k-points) on 16 vCPUs (Intel Xeon), summing to 49 s.", "BoltzTraP2, band interpolation and Boltzmann transport (8 atoms, 2 bands, 572 irreducible k-points): 4 s on 4 vCPUs (AMD EPYC).", "Together these used 15 vCPU-minutes."]}}